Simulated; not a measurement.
{"formula": "ZnCr2O4", "space_group": "Fd-3m", "property": "orbital make-up of the electronic states", "method": {"name": "r²SCAN+U (U = 1 eV on Cr), with Löwdin's projections of the states", "program": "our DFT code", "known_error": "In our tests on eleven compounds of Cr to Ni, VASP's U, which acts on other orbitals than our DFT code's, gave the d states 1 to 9 points more of the valence edge, in one made the lowest empty state another band's, and moved the d states' centre up by up to 0.4 eV and the anion's p down by up to 0.6 in the five where those were compared, while another choice of orbitals often changes a share by 10 to 60% of itself."}, "notes": ["Our DFT code projects the states on free atoms' orbitals, made orthogonal by Löwdin's method, and our own script averages over energy, so counts and shares are approximate.", "A shell's centre is the mean energy of the middle 80% of its filled states, over all its element's atoms, and its marks are the means around their 10% and 90% points. Its count includes its share of the bonds, so a formally empty shell has one too.", "What a shell has below the lowest energy that is counted, as in the 2s bands of N, O and F, is left out, so its count can be short.", "In our tests against measurement (in arXiv:1505.05245 and arXiv:2007.11150), r²SCAN put the d states of Zn and Cd 1.6 to 3.2 eV too high.", "Energies are from the valence-band top, and states are counted down to −12 eV, or −17 for Zn 3d. A shell may have gaps between its marks, so its centre is a mean and needn't be a level. Weight in a distant band can pull a mark far out, and the centre too.", "The U lowers the filled states of the shell that it acts on and raises the empty ones, so these figures depend on its size.", "The shares of the highest filled and the lowest empty state are means over any states that are degenerate with them. Those within 0.3 eV can differ, since a flatter band nearby can outweigh that state.", "The rest of the states lies in shells that aren't named, such as most elements' outer s, or in no orbital, as between the atoms. Most metals' empty p shells aren't projected on, so their neighbours' counts and shares take in part of that weight.", "The remaining notes are on the crystal's structure and ground state.", "In our tests on oxides, the gap in r²SCAN with a U missed measured ones by 0.5 eV on average, and was about as often too wide as too narrow.", "r²SCAN+U can choose the wrong magnetic order, or give one to a crystal that really has none."], "caution": "The crystal's structure or ground state is in some doubt; see the notes after the results.", "structure": {"origin_choice": 2, "cell": {"a": 8.33}, "sites": [["Zn", "8a", 0.125, 0.125, 0.125], ["Cr", "16d", 0.5, 0.5, 0.5], ["O", "32e", 0.2611, 0.2611, 0.2611]], "relaxed_in": "r²SCAN+U (U = 1 eV on Cr)", "starting_structure": "a measured one from the Crystallography Open Database"}, "values": {"filled_shells": {"Zn 3d": {"electrons_per_atom": 9.9, "centre_eV": -5.17, "lower_mark_eV": -6.2, "upper_mark_eV": -2.9}, "Cr 3d": {"electrons_per_atom": 4.1, "centre_eV": -2.21, "lower_mark_eV": -5.6, "upper_mark_eV": -0.3}, "O 2p": {"electrons_per_atom": 5.1, "centre_eV": -3.81, "lower_mark_eV": -6.1, "upper_mark_eV": -1.5}}, "shares_within_0.3_eV_of_the_valence_band_top_percent": {"Cr 3d": 63, "O 2p": 32, "Zn 3d": 1, "the rest": 3}, "shares_within_0.3_eV_of_the_conduction_band_bottom_percent": {"Cr 3d": 68, "O 2p": 12, "the rest": 19}, "shares_of_the_highest_filled_state_percent": {"Cr 3d": 61, "O 2p": 35, "Zn 3d": 1, "the rest": 3}, "shares_of_the_lowest_empty_state_percent": {"Cr 3d": 67, "O 2p": 9, "the rest": 24}}, "ground_state": {"method": "r²SCAN+U", "program": "our DFT code", "energy_above_hull_meV_per_atom": 0, "magnetic_order": "antiferromagnetic"}, "notes_on_the_results": {"notes": ["The remaining notes are on the crystal's structure and ground state.", "In its magnetic order, a distortion strains the crystal by up to 0.2%, which is averaged out in the structure that is given."]}, "run_times": {"this_property": ["Our DFT code, r²SCAN+U single point with density of states (28 atoms, 75 k-points, 700-point k-mesh for the density of states, spin-polarised): 90 s on 16 vCPUs (AMD EPYC)."]}}